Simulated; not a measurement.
{"material": "amorphous SiO₂/largely crystalline HfO₂ with an oxide layer of 75% Sc and 25% Nb", "family": "dipole layers between amorphous silica and largely crystalline hafnia", "design": {"dopant": "Sc", "codopant": "Nb", "share": 25}, "added_cations_1e14_per_cm2": {"Nb": 1.81, "Sc": 5.44}, "method": "Learned potentials made this structure. NEP89 quenched the two films, and PET-MAD relaxed them, and then, with every mass set to 25 u, melted the middle of the stack at 5000 K, held it at 3200 K for 4.5 ps, cooled it to 1400 K in 9 ps and then to 100 K, and relaxed it. r²SCAN at 500 eV (PAW, Γ point, dipole correction) then relaxed it for up to 12 steps, towards 0.12 eV/Å. Atoms tagged 0 stayed where the potentials put them, and those tagged 2 moved as one body. The undoped stacks' and crystalline oxides' values were calculated beforehand in the DFT code, with the same PAW files. A threshold shift is the vacuum step of a blank, which is the same stack with a layer of HfO₂, less this stack's.", "check_against_measurements": "This method missed its check: for six elements, differences between mean shifts were 0.32 V off, where 0.25 was allowed and predicting no change gives 0.44. That supports a large change's direction, and not its size. The other quantities are unchecked. No measured shift was compared for Nb. Measured with Sc alone, in other stacks: −0.05 V for a whole film of its oxide, with fixed charge taken out (Adachi et al., ECS Transactions 11(4), 157, 2007).", "limits": "There is no silicon channel, gate metal or fixed charge, and the layer was put at the interface by hand. The potentials have no explicit long-range electrostatics. PET-MAD's energies favour large dipoles more than r²SCAN's do, so it probably exaggerates differences between layers. The slab's free faces can set its gap. The melt's height is fixed by an assumed volume for each oxide, which the added thickness mostly repeats.", "note": "This is one small glass. Its step scatters from glass to glass by 0.6 to 1.2 V, depending on the layer, so only the mean of many is a prediction. A state's shares are as the DFT code divides it among the atoms, and another division would give other shares.", "zero_of_the_shifts": "The blank only adds HfO₂ to HfO₂, which should shift nothing, yet its vacuum step lies 0.26 ± 0.05 V from that of the stack with no layer, for an unknown cause. So the zero of these shifts is unsure by about that much, and those from the blank were mostly more negative than the measured ones. This layer's mean shift is negative from the blank and positive from the stack with no layer, so the calculation doesn't show which way it moves a threshold.", "threshold_shift_of_all_cells_V": {"mean": -0.209, "standard_error": 0.058, "cells": 128, "mean_from_the_stack_with_no_layer": 0.055}, "r2SCAN": {"vacuum_step_hafnia_less_silica_eV": -1.554, "slab_gap_eV": 3.606, "highest_filled_state_shares": {"O": 0.95, "Si": 0.0, "Hf": 0.05, "Sc": 0.0, "Nb": 0.0}, "lowest_empty_state_shares": {"O": 0.35, "Si": 0.0, "Hf": 0.09, "Sc": 0.05, "Nb": 0.51}, "threshold_shift_V": 0.053, "largest_force_left_eV_per_angstrom": 0.077, "dopants": {"Nb": {"effective_coordination_number": 4.27, "oxygen_bond_angstrom": 1.896, "share_of_its_oxygens_on_Si": 0.1, "share_of_its_oxygens_on_Hf": 0.7}, "Sc": {"effective_coordination_number": 4.28, "oxygen_bond_angstrom": 2.052, "share_of_its_oxygens_on_Si": 0.67, "share_of_its_oxygens_on_Hf": 0.33}}, "Si_O_Si_bridges": 40, "oxygens_on_one_Si": 16, "O_O_bonds": 0}, "structure_from_the_learned_potentials": {"cell_angstrom": [10.5, 10.5, 29.0], "elements": "O Si O O O O Si O O O Si O O O Si O O Si O Si O Si O O O Si O Si Si O Si Si O O O O Si O O O O O Si O O O O O Si Si Si Si O O O O O O O O Si O O Si Si Si O O Si O Si O O Hf O Hf Hf Hf Hf O Hf O Hf Hf O O Hf O Hf O Hf O Hf O O Hf O O O Hf O Hf O O O O O O O O O O Hf O O O O O O O O O O O Hf Hf Hf O Hf O O Hf O O O O Hf O Hf O Hf O O O O O O O Sc O O Sc Nb O Sc Nb Sc Sc Sc O O O O O O O", "tags": "0101000010011010010001010111010000100011110111101101010110111110100100111122112212211212121122221111122122211221212221111222122111121211122221211111111111111111111111", "positions_angstrom": [[2.121, 7.28, 5.221], [6.263, 8.302, 9.956], [10.264, 1.556, 7.956], [8.15, 4.927, 14.282], [2.691, 8.242, 7.71], [8.355, 8.876, 6.775], [4.831, 10.38, 6.104], [0.05, 10.174, 5.995], [7.466, 0.497, 12.926], [6.27, 8.581, 8.343], [0.687, 0.964, 6.732], [5.48, 9.274, 12.905], [1.386, 2.491, 9.904], [10.127, 7.461, 5.592], [7.046, 9.477, 12.571], [0.096, 8.623, 8.008], [5.405, 4.219, 6.371], [6.145, 5.316, 9.911], [1.073, 3.748, 7.561], [0.381, 2.865, 8.715], [3.674, 9.359, 5.526], [0.548, 6.668, 10.93], [3.021, 3.514, 5.698], [7.523, 4.664, 9.299], [0.8, 4.905, 5.237], [3.798, 6.386, 14.068], [0.694, 5.774, 13.85], [7.849, 3.96, 13.04], [0.868, 6.426, 5.804], [5.301, 4.48, 10.963], [1.425, 3.586, 5.985], [3.498, 0.993, 8.327], [4.831, 1.484, 5.63], [4.603, 10.494, 7.697], [6.645, 6.791, 10.396], [6.742, 6.724, 6.614], [9.913, 8.779, 6.545], [4.023, 2.496, 7.929], [3.329, 0.59, 9.864], [6.387, 3.345, 13.212], [8.886, 2.645, 12.817], [9.752, 6.136, 10.06], [6.857, 8.356, 6.857], [4.741, 8.535, 10.478], [3.009, 9.611, 12.07], [1.266, 5.281, 11.455], [0.249, 7.805, 12.0], [1.055, 6.288, 7.423], [4.289, 8.621, 12.027], [8.841, 4.813, 10.181], [1.317, 7.613, 8.313], [8.473, 8.464, 15.135], [0.813, 2.128, 5.582], [10.106, 8.201, 14.871], [2.126, 0.716, 7.475], [2.816, 7.137, 15.087], [3.66, 1.783, 12.16], [6.137, 9.443, 5.861], [9.707, 3.478, 9.752], [1.564, 7.311, 9.85], [2.849, 0.632, 11.403], [1.17, 3.191, 13.022], [3.881, 7.217, 12.665], [5.452, 5.758, 6.984], [8.617, 1.281, 13.728], [3.242, 7.932, 6.193], [4.287, 6.706, 6.377], [7.229, 9.209, 10.957], [4.372, 2.923, 6.386], [5.309, 5.519, 8.591], [1.552, 4.765, 12.978], [8.048, 7.008, 15.759], [4.507, 1.978, 19.797], [9.778, 5.88, 15.159], [2.607, 3.319, 21.758], [4.357, 4.733, 22.244], [4.257, 5.642, 18.451], [9.549, 2.981, 19.763], [4.357, 9.98, 22.257], [6.112, 5.845, 21.964], [6.314, 7.931, 19.525], [9.606, 3.315, 21.762], [0.857, 4.731, 22.244], [2.565, 8.331, 19.58], [10.32, 3.927, 15.53], [2.607, 0.593, 21.961], [9.61, 8.317, 19.731], [4.356, 8.606, 23.729], [0.794, 0.442, 18.232], [7.853, 3.358, 23.717], [4.643, 0.445, 18.439], [4.29, 4.474, 20.072], [9.608, 2.064, 23.346], [2.606, 8.567, 21.774], [4.354, 3.361, 23.715], [0.858, 9.979, 22.257], [7.997, 9.663, 16.083], [5.97, 6.485, 17.875], [0.823, 1.851, 19.726], [0.954, 5.51, 18.392], [2.127, 9.367, 17.774], [7.859, 4.731, 22.247], [0.857, 6.165, 23.775], [7.842, 9.59, 19.948], [4.358, 0.922, 23.774], [6.104, 3.321, 21.76], [6.105, 8.568, 21.774], [0.941, 4.387, 20.168], [7.843, 4.298, 20.052], [0.858, 0.921, 23.776], [0.86, 3.36, 23.715], [10.013, 4.053, 18.088], [2.608, 7.312, 23.353], [2.644, 6.755, 18.059], [7.863, 6.165, 23.778], [9.607, 0.588, 21.966], [6.109, 0.593, 21.964], [5.199, 5.969, 14.692], [7.699, 4.0, 16.802], [4.873, 4.209, 16.93], [0.925, 9.678, 20.115], [9.608, 5.843, 21.96], [9.605, 8.564, 21.773], [4.357, 6.166, 23.773], [6.477, 2.82, 19.812], [7.856, 9.978, 22.259], [6.108, 2.069, 23.345], [2.795, 2.753, 15.082], [2.617, 2.919, 19.744], [7.984, 1.785, 20.351], [2.544, 4.113, 18.047], [2.608, 2.07, 23.343], [4.016, 9.795, 19.993], [2.606, 5.845, 21.959], [9.768, 9.509, 18.089], [0.73, 7.093, 19.652], [7.842, 10.402, 17.971], [7.858, 0.92, 23.779], [9.609, 7.311, 23.353], [0.858, 8.606, 23.729], [6.109, 7.314, 23.355], [4.4, 7.217, 19.827], [7.853, 8.605, 23.731], [4.626, 1.273, 16.504], [2.746, 1.524, 18.107], [0.298, 6.524, 16.78], [8.324, 1.79, 15.22], [5.999, 9.355, 18.127], [4.609, 3.496, 12.469], [6.464, 1.395, 18.282], [1.732, 9.892, 14.724], [6.539, 5.57, 16.092], [3.623, 2.777, 16.666], [8.343, 4.752, 11.711], [1.538, 8.229, 16.054], [9.158, 2.942, 16.565], [0.257, 2.35, 11.513], [0.713, 9.367, 13.082], [1.29, 1.376, 14.683], [10.051, 0.54, 13.631], [8.107, 7.084, 19.496], [7.911, 8.563, 13.588], [9.175, 1.587, 18.093], [0.547, 1.401, 16.443], [1.232, 0.619, 11.752], [3.157, 4.931, 13.389]]}, "structure_after_r2SCAN": {"cell_angstrom": [10.5, 10.5, 29.0], "elements": "O Si O O O O Si O O O Si O O O Si O O Si O Si O Si O O O Si O Si Si O Si Si O O O O Si O O O O O Si O O O O O Si Si Si Si O O O O O O O O Si O O Si Si Si O O Si O Si O O Hf O Hf Hf Hf Hf O Hf O Hf Hf O O Hf O Hf O Hf O Hf O O Hf O O O Hf O Hf O O O O O O O O O O Hf O O O O O O O O O O O Hf Hf Hf O Hf O O Hf O O O O Hf O Hf O Hf O O O O O O O Sc O O Sc Nb O Sc Nb Sc Sc Sc O O O O O O O", "tags": "0101000010011010010001010111010000100011110111101101010110111110100100111122112212211212121122221111122122211221212221111222122111121211122221211111111111111111111111", "positions_angstrom": [[2.121, 7.28, 5.221], [6.334, 8.316, 9.957], [10.264, 1.556, 7.956], [8.344, 4.83, 14.307], [2.691, 8.242, 7.71], [8.355, 8.876, 6.775], [4.831, 10.38, 6.104], [0.05, 10.174, 5.995], [7.655, 0.45, 12.923], [6.27, 8.581, 8.343], [0.687, 0.964, 6.732], [5.641, 9.27, 12.929], [1.421, 2.48, 9.873], [10.127, 7.461, 5.592], [7.208, 9.437, 12.572], [0.096, 8.623, 8.008], [5.405, 4.219, 6.371], [6.164, 5.325, 9.908], [1.073, 3.748, 7.561], [0.381, 2.865, 8.715], [3.674, 9.359, 5.526], [0.593, 6.654, 10.93], [3.021, 3.514, 5.698], [7.549, 4.673, 9.321], [0.8, 4.905, 5.237], [4.016, 6.329, 14.034], [0.88, 5.781, 13.892], [8.008, 3.894, 13.052], [0.868, 6.426, 5.804], [5.37, 4.489, 10.999], [1.425, 3.586, 5.985], [3.498, 0.993, 8.327], [4.831, 1.484, 5.63], [4.603, 10.494, 7.697], [6.672, 6.795, 10.391], [6.742, 6.724, 6.614], [9.913, 8.779, 6.545], [4.023, 2.496, 7.929], [3.347, 0.588, 9.864], [6.554, 3.268, 13.214], [9.06, 2.59, 12.828], [9.789, 6.134, 10.068], [6.857, 8.356, 6.857], [4.837, 8.594, 10.503], [3.134, 9.62, 12.1], [1.321, 5.273, 11.462], [0.312, 7.785, 12.008], [1.055, 6.288, 7.423], [4.426, 8.646, 12.061], [8.878, 4.812, 10.19], [1.317, 7.613, 8.313], [8.7, 8.382, 15.105], [0.813, 2.128, 5.582], [10.325, 8.12, 14.87], [2.126, 0.716, 7.475], [3.088, 7.028, 15.129], [3.822, 1.766, 12.15], [6.137, 9.443, 5.861], [9.738, 3.484, 9.751], [1.592, 7.304, 9.842], [2.966, 0.633, 11.424], [1.339, 3.202, 13.026], [4.032, 7.229, 12.676], [5.452, 5.758, 6.984], [8.793, 1.224, 13.748], [3.242, 7.932, 6.193], [4.287, 6.706, 6.377], [7.349, 9.181, 10.949], [4.372, 2.923, 6.386], [5.309, 5.519, 8.591], [1.696, 4.777, 12.972], [8.276, 6.926, 15.729], [4.857, 1.656, 19.797], [9.996, 5.762, 15.237], [2.99, 2.977, 21.722], [4.741, 4.392, 22.208], [4.628, 5.384, 18.428], [9.888, 2.712, 19.72], [4.74, 9.639, 22.221], [6.495, 5.504, 21.928], [6.673, 7.677, 19.465], [9.989, 2.974, 21.726], [1.24, 4.389, 22.208], [2.932, 8.061, 19.544], [10.592, 3.795, 15.48], [2.99, 0.252, 21.925], [9.971, 8.065, 19.673], [4.739, 8.265, 23.693], [1.156, 0.228, 18.184], [8.237, 3.016, 23.68], [4.98, 0.205, 18.378], [4.716, 4.147, 20.01], [9.991, 1.723, 23.31], [2.99, 8.225, 21.738], [4.737, 3.02, 23.679], [1.242, 9.637, 22.221], [8.286, 9.582, 16.08], [6.283, 6.291, 17.793], [1.168, 1.583, 19.692], [1.317, 5.284, 18.365], [2.462, 9.13, 17.728], [8.242, 4.389, 22.211], [1.24, 5.823, 23.739], [8.216, 9.31, 19.948], [4.741, 0.58, 23.738], [6.488, 2.979, 21.724], [6.488, 8.227, 21.738], [1.358, 4.119, 20.124], [8.208, 4.014, 20.025], [1.241, 0.579, 23.74], [1.243, 3.018, 23.678], [10.384, 3.835, 18.078], [2.991, 6.97, 23.317], [3.011, 6.487, 18.082], [8.246, 5.823, 23.741], [9.99, 0.246, 21.93], [6.493, 0.252, 21.927], [5.432, 5.84, 14.572], [8.081, 3.993, 16.813], [5.221, 3.988, 16.84], [1.304, 9.396, 20.079], [9.992, 5.502, 21.923], [9.989, 8.223, 21.736], [4.741, 5.824, 23.737], [6.796, 2.562, 19.76], [8.239, 9.637, 22.223], [6.491, 1.727, 23.308], [3.142, 2.596, 14.99], [2.975, 2.649, 19.697], [8.323, 1.493, 20.238], [2.915, 3.861, 17.995], [2.992, 1.728, 23.307], [4.395, 9.488, 19.928], [2.989, 5.504, 21.923], [10.12, 9.319, 18.058], [1.077, 6.822, 19.643], [8.187, 10.226, 17.997], [8.241, 0.578, 23.743], [9.992, 6.97, 23.317], [1.241, 8.265, 23.693], [6.492, 6.972, 23.319], [4.787, 6.912, 19.82], [8.236, 8.264, 23.694], [4.91, 1.042, 16.439], [3.1, 1.281, 18.08], [0.585, 6.375, 16.811], [8.506, 1.735, 15.236], [6.38, 9.144, 18.115], [4.76, 3.466, 12.515], [6.774, 1.202, 18.188], [1.937, 9.8, 14.688], [6.794, 5.414, 15.98], [3.945, 2.571, 16.59], [8.442, 4.72, 11.733], [1.763, 8.138, 15.995], [9.45, 2.826, 16.557], [0.38, 2.39, 11.523], [0.857, 9.329, 13.075], [1.532, 1.301, 14.631], [10.214, 0.466, 13.7], [8.471, 6.838, 19.391], [8.093, 8.517, 13.576], [9.502, 1.412, 18.019], [0.919, 1.293, 16.442], [1.372, 0.671, 11.841], [3.306, 4.928, 13.345]]}, "run_times": ["melt and quench of 2 cells with the learned potential PET-MAD, 64 runs (166 atoms): 2,977 to 4,756 s each on 4 vCPUs (AMD EPYC, Intel Xeon).", "r²SCAN relaxation, 128 runs (166 atoms): 106 to 1,069 s each on 16 vCPUs (AMD EPYC, Intel Xeon).", "HSE06 single point, 4 runs (166 atoms): 467 to 502 s each on 16 vCPUs (AMD EPYC)."]}